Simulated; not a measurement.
{"material": "amorphous SiO₂/largely crystalline HfO₂ with an oxide layer of 50% Dy and 50% Zr, at 3.6×10¹⁴ cations/cm²", "family": "thinner and thicker dipole layers between amorphous silica and largely crystalline hafnia", "design": {"dopant": "Dy", "codopant": "Zr", "share": 50, "cations": 4}, "added_cations_1e14_per_cm2": {"Dy": 1.81, "Zr": 1.81}, "method": "Learned potentials made this structure. NEP89 quenched the two films, and PET-MAD relaxed them, and then, with every mass set to 25 u, melted the middle of the stack at 5000 K, held it at 3200 K for 4.5 ps, cooled it to 1400 K in 9 ps and then to 100 K, and relaxed it. r²SCAN in our DFT code at 500 eV (PAW, Γ point, dipole correction) then relaxed it for up to 12 steps, towards 0.12 eV/Å. Atoms tagged 0 stayed where the potentials put them, and those tagged 2 moved as one body. The undoped stacks' and crystalline oxides' values were calculated beforehand in our DFT code, with the same PAW files. A threshold shift is the vacuum step of a blank, which is the same stack with a layer of HfO₂, less this stack's. The learned potential is poor for open 4f shells, so it melted Y in place of Dy, and only the DFT relaxation tells the two apart. There Dy is trivalent, with its 4f electrons held in the core, so their levels are left out of the gap. The blank's layer has as many cations as this one. What HSE06 adds to the blank is taken from a blank with eight. No cell was tested for whether bonds still join the silica to the hafnia.", "check_against_measurements": "At this dose the method failed its check. With La, Al and Y, mean shifts from the blank were 0.165 V off, where predicting no shift gives 0.166, though the three came out in the measured order. From the stack with no layer, which wasn't the check's zero, they were 0.05 V off. The measured values were interpolated or scaled from other doses, and the other elements and quantities are unchecked at this one. Measured with Dy alone, in other stacks: about −0.25 V from a 1 nm cap, of which an unknown share reached the interface (Van Elshocht et al., Journal of Vacuum Science and Technology B 27, 209, 2009). No measured shift was compared for Zr.", "limits": "There is no silicon channel, gate metal or fixed charge, and the layer was put at the interface by hand. The potentials have no explicit long-range electrostatics. PET-MAD's energies favour large dipoles more than r²SCAN's do, so it probably exaggerates differences between layers. The slab's free faces can set its gap. The melt's height is fixed by an assumed volume for each oxide, which the added thickness mostly repeats.", "note": "This is one small glass. Its step scatters from glass to glass by 0.6 to 1.2 V, depending on the layer, so only the mean of many is a prediction. A state's shares are as our DFT code divides it among the atoms, and another division would give other shares.", "caution": "Some of these results are doubtful; see the notes after them.", "zero_of_the_shifts": "The blank only adds HfO₂ to HfO₂, which should shift nothing, yet its vacuum step lies 0.21 ± 0.05 V from that of the stack with no layer, for an unknown cause. So the zero of these shifts is unsure by about that much, and those from the blank were mostly more negative than the measured ones. This layer's mean shift is negative from the blank and positive from the stack with no layer, so the calculation doesn't show which way it moves a threshold.", "threshold_shift_of_all_cells_V": {"mean": -0.064, "standard_error": 0.065, "cells": 128, "mean_from_the_stack_with_no_layer": 0.15}, "r2SCAN": {"vacuum_step_hafnia_less_silica_eV": -2.197, "slab_gap_eV": 4.057, "highest_filled_state_shares": {"Si": 0.04, "O": 0.96, "Hf": 0.0, "Zr": 0.0, "Dy": 0.0}, "lowest_empty_state_shares": {"Si": 0.01, "O": 0.45, "Hf": 0.29, "Zr": 0.25, "Dy": 0.01}, "threshold_shift_V": 0.638, "largest_force_left_eV_per_angstrom": 0.085, "dopants": {"Dy": {"effective_coordination_number": 4.57, "oxygen_bond_angstrom": 2.204, "share_of_its_oxygens_on_Si": 0.5, "share_of_its_oxygens_on_Hf": 0.5}, "Zr": {"effective_coordination_number": 5.44, "oxygen_bond_angstrom": 2.101, "share_of_its_oxygens_on_Si": 0.25, "share_of_its_oxygens_on_Hf": 0.75}}, "Si_O_Si_bridges": 44, "oxygens_on_one_Si": 9, "O_O_bonds": 0}, "structure_from_the_learned_potentials": {"cell_angstrom": [10.5, 10.5, 28.0], "elements": "Si O Si O Si O Si Si O O O Si O Si O O O Si O O O O Si O Si O O O O Si O O O O O O Si Si Si Si Si O O O O O Si O O O O O O O O O Si O O O Si Si O O O Si O Si O O Si Si O O Hf Hf O O Hf O Hf O O O O Hf Hf O Hf O Hf O O Hf O O O O O Hf O Hf O O O O Hf O O O O Hf O O Hf O O Hf Hf O O Hf O Hf Hf O Hf O O O Hf O O O Hf O O O O O O Hf Hf O Zr O O O O Dy O Dy O O Zr", "tags": "01010000111111011111110110011001001011101000011110000010000101001101001012122112212112211222111221112121111122121111221112221212122122122212122211111111111", "positions_angstrom": [[3.743, 9.258, 7.311], [4.92, 2.982, 11.227], [0.996, 9.025, 6.47], [3.096, 1.438, 10.293], [5.669, 6.847, 7.477], [3.729, 0.395, 7.525], [1.188, 6.043, 6.15], [9.689, 3.949, 5.919], [6.403, 7.176, 13.463], [0.999, 7.956, 13.252], [4.442, 3.626, 13.797], [8.708, 1.362, 9.369], [0.076, 7.881, 10.111], [1.913, 5.21, 10.365], [6.398, 7.084, 8.902], [5.364, 8.019, 11.196], [0.467, 0.821, 12.306], [5.151, 7.02, 12.475], [0.409, 4.666, 9.92], [9.167, 0.197, 10.423], [9.276, 6.301, 11.672], [2.705, 10.006, 13.029], [3.985, 4.706, 6.272], [8.324, 1.348, 12.589], [1.514, 0.525, 13.5], [5.349, 4.508, 5.346], [6.988, 3.467, 7.18], [8.483, 2.685, 10.34], [0.626, 10.183, 14.629], [10.188, 5.199, 8.585], [9.614, 4.097, 7.546], [9.299, 9.408, 12.836], [8.946, 6.193, 8.869], [3.477, 3.138, 6.51], [2.24, 6.637, 9.708], [4.702, 2.614, 8.592], [5.346, 3.927, 12.462], [9.173, 7.128, 10.269], [3.878, 2.798, 9.997], [4.295, 1.884, 7.207], [8.288, 2.869, 11.968], [2.595, 9.152, 6.162], [4.532, 5.652, 7.522], [8.241, 4.316, 5.214], [0.747, 9.041, 8.081], [2.982, 4.126, 9.862], [10.32, 8.881, 13.975], [7.972, 8.193, 10.472], [9.631, 3.557, 12.523], [8.18, 1.117, 6.175], [0.695, 7.567, 5.803], [9.844, 1.242, 8.185], [0.072, 10.287, 5.982], [0.232, 5.026, 5.333], [2.202, 8.816, 10.926], [2.716, 5.594, 5.747], [6.854, 4.629, 6.028], [5.634, 1.477, 6.395], [7.288, 1.22, 8.586], [6.969, 3.646, 12.534], [9.772, 1.103, 6.533], [9.424, 0.306, 12.01], [5.046, 8.304, 6.975], [3.22, 8.6, 8.704], [5.894, 9.697, 9.473], [6.451, 8.294, 9.964], [6.85, 6.189, 6.538], [1.559, 8.131, 9.399], [0.929, 5.877, 7.761], [10.278, 2.436, 5.735], [2.379, 8.455, 12.517], [7.044, 1.832, 7.09], [9.516, 8.223, 19.035], [3.034, 3.073, 20.774], [2.827, 3.433, 14.992], [1.785, 6.564, 22.36], [5.888, 4.819, 22.784], [4.214, 1.416, 19.12], [3.006, 10.069, 18.678], [0.638, 4.815, 22.786], [1.786, 3.067, 22.36], [1.844, 1.19, 18.276], [8.283, 3.066, 20.774], [6.312, 6.179, 18.222], [9.626, 8.083, 15.151], [9.697, 8.315, 21.256], [7.035, 3.067, 22.36], [6.972, 8.549, 18.799], [2.742, 3.182, 18.555], [0.641, 8.315, 22.78], [4.448, 8.319, 21.256], [5.562, 10.068, 20.97], [1.184, 6.443, 16.936], [5.351, 4.846, 17.109], [4.475, 10.042, 17.279], [0.64, 1.317, 22.783], [8.282, 6.57, 20.773], [1.538, 3.322, 16.708], [1.341, 4.695, 14.596], [8.108, 6.663, 18.758], [3.081, 4.82, 22.732], [7.624, 6.669, 14.946], [0.311, 6.563, 20.97], [9.011, 4.838, 19.176], [9.526, 1.4, 18.994], [9.106, 6.448, 17.026], [8.182, 10.19, 18.555], [6.569, 3.267, 17.613], [0.313, 3.067, 20.97], [3.032, 10.066, 20.772], [9.421, 3.257, 16.955], [9.698, 4.815, 21.257], [1.652, 4.797, 18.893], [4.061, 3.136, 16.743], [5.676, 1.391, 17.657], [4.071, 6.568, 17.014], [8.332, 1.32, 22.732], [1.784, 10.065, 22.357], [5.47, 8.17, 17.499], [4.092, 8.231, 19.158], [3.648, 7.554, 12.944], [9.698, 1.318, 21.256], [5.89, 1.317, 22.785], [7.034, 6.568, 22.359], [8.28, 3.016, 18.669], [3.082, 8.317, 22.73], [10.43, 8.101, 17.174], [3.082, 1.319, 22.725], [2.082, 1.766, 14.321], [8.329, 4.818, 22.728], [4.448, 4.818, 21.257], [9.391, 5.473, 14.645], [8.333, 8.318, 22.732], [8.282, 10.069, 20.775], [0.043, 4.89, 16.259], [5.561, 3.068, 20.972], [3.032, 6.568, 20.773], [5.89, 8.32, 22.783], [7.081, 0.233, 16.957], [0.309, 10.066, 20.97], [6.782, 7.996, 16.089], [4.45, 1.317, 21.254], [7.036, 10.068, 22.361], [5.561, 6.569, 20.969], [10.482, 5.25, 12.864], [1.71, 8.592, 18.142], [1.79, 5.302, 11.968], [9.732, 9.997, 17.156], [6.474, 5.229, 15.556], [0.183, 1.44, 16.957], [6.969, 1.314, 19.171], [3.994, 10.062, 10.31], [5.052, 5.472, 12.041], [4.178, 4.693, 18.979], [2.666, 6.506, 18.523]]}, "structure_after_r2SCAN": {"cell_angstrom": [10.5, 10.5, 28.0], "elements": "Si O Si O Si O Si Si O O O Si O Si O O O Si O O O O Si O Si O O O O Si O O O O O O Si Si Si Si Si O O O O O Si O O O O O O O O O Si O O O Si Si O O O Si O Si O O Si Si O O Hf Hf O O Hf O Hf O O O O Hf Hf O Hf O Hf O O Hf O O O O O Hf O Hf O O O O Hf O O O O Hf O O Hf O O Hf Hf O O Hf O Hf Hf O Hf O O O Hf O O O Hf O O O O O O Hf Hf O Zr O O O O Dy O Dy O O Zr", "tags": "01010000111111011111110110011001001011101000011110000010000101001101001012122112212112211222111221112121111122121111221112221212122122122212122211111111111", "positions_angstrom": [[3.743, 9.258, 7.311], [4.98, 3.082, 11.18], [0.996, 9.025, 6.47], [3.142, 1.47, 10.381], [5.669, 6.847, 7.477], [3.729, 0.395, 7.525], [1.188, 6.043, 6.15], [9.689, 3.949, 5.919], [6.458, 7.336, 13.384], [1.05, 7.992, 13.221], [4.458, 3.768, 13.724], [8.706, 1.384, 9.355], [0.09, 7.876, 10.109], [1.924, 5.215, 10.341], [6.398, 7.084, 8.902], [5.378, 8.121, 11.141], [0.508, 0.829, 12.178], [5.21, 7.113, 12.414], [0.406, 4.678, 9.928], [9.128, 0.2, 10.387], [9.231, 6.337, 11.65], [2.76, 10.04, 12.968], [3.985, 4.706, 6.272], [8.385, 1.371, 12.59], [1.564, 0.582, 13.374], [5.349, 4.508, 5.346], [6.988, 3.467, 7.18], [8.511, 2.703, 10.337], [0.671, 10.263, 14.525], [10.188, 5.199, 8.585], [9.614, 4.097, 7.546], [9.347, 9.421, 12.746], [8.946, 6.193, 8.869], [3.477, 3.138, 6.51], [2.251, 6.639, 9.685], [4.702, 2.614, 8.592], [5.409, 4.021, 12.411], [9.167, 7.157, 10.242], [3.901, 2.822, 10.002], [4.295, 1.884, 7.207], [8.33, 2.892, 11.966], [2.595, 9.152, 6.162], [4.532, 5.652, 7.522], [8.241, 4.316, 5.214], [0.747, 9.041, 8.081], [2.972, 4.121, 9.829], [10.373, 8.947, 13.889], [7.983, 8.246, 10.41], [9.669, 3.583, 12.529], [8.18, 1.117, 6.175], [0.695, 7.567, 5.803], [9.844, 1.242, 8.185], [0.072, 10.287, 5.982], [0.232, 5.026, 5.333], [2.214, 8.828, 10.897], [2.716, 5.594, 5.747], [6.854, 4.629, 6.028], [5.634, 1.477, 6.395], [7.288, 1.22, 8.586], [7.012, 3.666, 12.536], [9.772, 1.103, 6.533], [9.451, 0.329, 11.947], [5.046, 8.304, 6.975], [3.22, 8.6, 8.704], [5.89, 9.722, 9.364], [6.467, 8.345, 9.897], [6.85, 6.189, 6.538], [1.567, 8.131, 9.388], [0.929, 5.877, 7.761], [10.278, 2.436, 5.735], [2.429, 8.482, 12.48], [7.044, 1.832, 7.09], [9.354, 8.42, 18.891], [2.851, 3.264, 20.604], [2.788, 3.548, 14.827], [1.602, 6.755, 22.19], [5.705, 5.01, 22.614], [4.069, 1.605, 18.949], [2.888, 10.256, 18.51], [0.456, 5.006, 22.617], [1.603, 3.258, 22.19], [1.69, 1.359, 18.156], [8.1, 3.257, 20.605], [6.154, 6.359, 18.099], [9.617, 8.198, 15.053], [9.514, 8.506, 21.086], [6.852, 3.258, 22.191], [6.81, 8.747, 18.653], [2.607, 3.337, 18.372], [0.458, 8.506, 22.611], [4.265, 8.51, 21.086], [5.379, 10.259, 20.801], [1.12, 6.67, 16.777], [5.248, 5.048, 16.932], [4.357, 10.228, 17.112], [0.457, 1.508, 22.613], [8.099, 6.761, 20.604], [1.456, 3.39, 16.513], [1.34, 4.866, 14.52], [7.956, 6.858, 18.588], [2.898, 5.011, 22.563], [7.654, 6.818, 14.876], [0.128, 6.754, 20.801], [8.854, 5.029, 19.025], [9.375, 1.57, 18.835], [9.027, 6.604, 16.908], [8.022, 10.374, 18.378], [6.44, 3.48, 17.492], [0.13, 3.258, 20.8], [2.849, 10.257, 20.603], [9.341, 3.44, 16.843], [9.515, 5.006, 21.087], [1.476, 4.945, 18.613], [3.974, 3.306, 16.592], [5.548, 1.598, 17.487], [3.965, 6.766, 16.816], [8.149, 1.511, 22.562], [1.601, 10.256, 22.188], [5.349, 8.363, 17.319], [3.965, 8.414, 18.984], [3.697, 7.585, 12.911], [9.515, 1.508, 21.087], [5.707, 1.508, 22.616], [6.851, 6.759, 22.189], [8.152, 3.212, 18.5], [2.899, 8.508, 22.561], [10.328, 8.289, 17.07], [2.899, 1.51, 22.556], [2.126, 1.876, 14.102], [8.146, 5.009, 22.559], [4.265, 5.009, 21.087], [9.388, 5.573, 14.575], [8.15, 8.509, 22.563], [8.099, 10.26, 20.605], [0.041, 5.043, 16.182], [5.378, 3.258, 20.802], [2.85, 6.758, 20.604], [5.708, 8.511, 22.613], [6.955, 0.448, 16.773], [0.126, 10.257, 20.801], [6.768, 8.136, 16.014], [4.267, 1.508, 21.085], [6.853, 10.258, 22.192], [5.378, 6.76, 20.799], [10.484, 5.31, 12.8], [1.583, 8.802, 18.012], [1.819, 5.325, 11.945], [9.575, 10.157, 16.986], [6.454, 5.4, 15.448], [0.035, 1.591, 16.825], [6.812, 1.488, 19.006], [4.015, 10.076, 10.276], [5.184, 5.568, 11.971], [3.997, 4.91, 18.801], [2.569, 6.674, 18.34]]}, "notes_on_the_results": {"known_limit": "Where our DFT code holds a lanthanide's 4f shell in the core, it uses pslibrary's PAW files with an added f projector. That projector was set by agreement with VASP, so a repeat in VASP isn't wholly independent. "}, "run_times": ["melt and quench of 2 cells with the learned potential PET-MAD, 64 runs (155 atoms): 1,913 to 5,503 s each on 4 vCPUs (AMD EPYC, Intel Xeon).", "r²SCAN relaxation in our DFT code, 128 runs (155 atoms): 96 to 713 s each on 16 vCPUs (AMD EPYC, Intel Xeon).", "HSE06 single point in our DFT code, 4 runs (155 atoms): 552 to 812 s each on 16 vCPUs (AMD EPYC)."]}